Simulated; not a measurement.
{"formula": "C2H9FeNO7P2", "space_group": "P-1", "property": "orbital make-up of the electronic states", "method": {"name": "r²SCAN+U+rVV10 (U = 2.5 eV on Fe), with Löwdin's projections of the states", "program": "our DFT code", "known_error": "In our tests on eleven compounds of Cr to Ni, VASP's U, which acts on other orbitals than our DFT code's, gave the d states 1 to 9 points more of the valence edge, in one made the lowest empty state another band's, and moved the d states' centre up by up to 0.4 eV and the anion's p down by up to 0.6 in the five where those were compared, while another choice of orbitals often changes a share by 10 to 60% of itself."}, "notes": ["Our DFT code projects the states on free atoms' orbitals, made orthogonal by Löwdin's method, and our own script averages over energy, so counts and shares are approximate.", "A shell's centre is the mean energy of the middle 80% of its filled states, over all its element's atoms, and its marks are the means around their 10% and 90% points. Its count includes its share of the bonds, so a formally empty shell has one too.", "What a shell has below the lowest energy that is counted, as in the 2s bands of N, O and F, is left out, so its count can be short.", "Energies are from the valence-band top, and states are counted down to −12 eV. A shell may have gaps between its marks, so its centre is a mean and needn't be a level. Weight in a distant band can pull a mark far out, and the centre too.", "The U lowers the filled states of the shell that it acts on and raises the empty ones, so these figures depend on its size.", "The shares of the highest filled and the lowest empty state are means over any states that are degenerate with them. Those within 0.3 eV can differ, since a flatter band nearby can outweigh that state.", "The rest of the states lies in shells that aren't named, such as most elements' outer s, or in no orbital, as between the atoms. Most metals' empty p shells aren't projected on, so their neighbours' counts and shares take in part of that weight.", "The remaining notes are on the crystal's structure and ground state.", "In our tests on oxides, the gap in r²SCAN with a U missed measured ones by 0.5 eV on average, and was about as often too wide as too narrow.", "r²SCAN+U+rVV10 can choose the wrong magnetic order, or give one to a crystal that really has none."], "caution": "The crystal's structure or ground state is in some doubt; see the notes after the results.", "values": {"filled_shells": {"N 2p": {"electrons_per_atom": 4.2, "centre_eV": -8.57, "lower_mark_eV": -9.3, "upper_mark_eV": -5.5}, "H 1s": {"electrons_per_atom": 0.5, "centre_eV": -7.55, "lower_mark_eV": -9.7, "upper_mark_eV": -4.5}, "Fe 3d": {"electrons_per_atom": 6.2, "centre_eV": -3.27, "lower_mark_eV": -6.2, "upper_mark_eV": -0.4}, "C 2p": {"electrons_per_atom": 2.9, "centre_eV": -5.92, "lower_mark_eV": -8.9, "upper_mark_eV": -2.8}, "P 3p": {"electrons_per_atom": 1.2, "centre_eV": -6.8, "lower_mark_eV": -9.4, "upper_mark_eV": -3.8}, "O 2p": {"electrons_per_atom": 5.0, "centre_eV": -4.88, "lower_mark_eV": -8.7, "upper_mark_eV": -2.4}}, "shares_within_0.3_eV_of_the_valence_band_top_percent": {"Fe 3d": 92, "O 2p": 6, "the rest": 1}, "shares_within_0.3_eV_of_the_conduction_band_bottom_percent": {"Fe 3d": 93, "O 2p": 2, "P 3p": 1, "the rest": 3}, "shares_of_the_highest_filled_state_percent": {"Fe 3d": 93, "O 2p": 6, "the rest": 1}, "shares_of_the_lowest_empty_state_percent": {"Fe 3d": 94, "O 2p": 2, "P 3p": 1, "the rest": 3}}, "structure": {"cell": {"a": 5.504, "b": 7.668, "c": 9.876, "alpha": 71.61, "beta": 82.67, "gamma": 87.3}, "sites": [["N", "2i", 0.2052, 0.146, 0.3655], ["H", "2i", 0.0507, 0.1825, 0.3133], ["H", "2i", 0.125, 0.7977, 0.0589], ["H", "2i", 0.1587, 0.1246, 0.474], ["H", "2i", 0.2331, 0.8425, 0.8409], ["H", "2i", 0.2087, 0.3882, 0.0339], ["H", "2i", 0.2677, 0.1506, 0.0564], ["H", "2i", 0.2915, 0.0331, 0.3446], ["H", "2i", 0.3186, 0.2595, 0.3327], ["H", "2i", 0.4936, 0.3167, 0.9629], ["Fe", "2i", 0.1777, 0.6372, 0.3633], ["C", "2i", 0.1933, 0.3163, 0.843], ["C", "2i", 0.2973, 0.2903, 0.9833], ["P", "2i", 0.2763, 0.544, 0.7122], ["P", "2i", 0.2821, 0.14, 0.7552], ["O", "2i", 0.073, 0.6864, 0.137], ["O", "2i", 0.0978, 0.1586, 0.6487], ["O", "2i", 0.1245, 0.5573, 0.5893], ["O", "2i", 0.2023, 0.6928, 0.7804], ["O", "2i", 0.2357, 0.9514, 0.8805], ["O", "2i", 0.4481, 0.4618, 0.3303], ["O", "2i", 0.4519, 0.8464, 0.3072]], "relaxed_in": "r²SCAN+U+rVV10 (U = 2.5 eV on Fe)", "starting_structure": "a measured one from the Crystallography Open Database"}, "ground_state": {"method": "r²SCAN+U+rVV10", "program": "our DFT code", "energy_above_hull_meV_per_atom": 90, "magnetic_order": "antiferromagnetic"}, "notes_on_the_results": {"notes": ["The remaining notes are on the crystal's structure and ground state.", "The electrons with a U may settle in several states, and this is the lowest that a search found in this cell."]}, "run_times": {"this_property": ["Our DFT code, r²SCAN+U+rVV10 single point with density of states (88 atoms, 36 k-points, 288-point k-mesh for the density of states, spin-polarised): 7.6 min on 16 vCPUs (AMD EPYC)."]}}